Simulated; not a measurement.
{"formula": "SrPtRuO6", "space_group": "P312", "property": "phonon spectrum", "method": {"name": "harmonic phonons by finite displacements in r²SCAN", "program": "The DFT code for the forces and phonopy 4.13 for the dynamical matrices, with our own scripts for the force constants, their interpolation and the sums", "known_error": "In our tests on crystals that r²SCAN makes magnetic metals, the highest optical frequency at Γ, without any longitudinal shift, was typically 4% from the measured one and at worst 19% (12 crystals), but it gave a stable ferromagnet (hcp Co) a large imaginary mode in two programs. Those tests had phonopy's usual interpolation, and not this one, which hasn't been tested against measurement. It's least sure for the softest sound waves, which it can make too stiff or too soft, and so for the displacements, above all in layers, chains or molecules."}, "notes": ["The force constants are from frozen waves at 4 distinct wavevectors, on a superlattice that is at least 10 Å across.", "The electrons are smeared by 0.15 eV, which weakens any anomaly that comes from the Fermi surface.", "The sums over the modes are given whether or not the crystal survives to each temperature, and leave out anharmonicity, thermal expansion, the electrons' part and the spins' part.", "The k-points can move a metal's low modes far: in our tests a denser mesh raised one by half in one metal, and made a large imaginary one real in another.", "The spectrum is that of this magnetic state, and weak moments that the real metal lacks could hide an instability.", "An instability that the Fermi surface causes between the calculated wavevectors could be missed, as could a weak one to a uniform strain.", "The Debye temperature is that of a Debye spectrum with the same mean frequency, and can lie far from the usual one, which rests on the sound waves.", "The values leave out spin–orbit coupling.", "The remaining notes are on the crystal's structure and ground state.", "Without a U, r²SCAN can turn an insulating oxide or halide with moments into a metal.", "The magnetic orders were compared without spin–orbit coupling, which is strong on Ru, and can change which is lowest.", "r²SCAN can give a metal moments that are too large, or that the real one lacks, and can choose the wrong order."], "caution": "Some of these results are doubtful; see the notes after them.", "structure": {"cell": {"a": 5.238, "c": 5.268}, "sites": [["Sr", "1a", 0, 0, 0], ["Pt", "1d", "1/3", "2/3", 0.5], ["Ru", "1f", "2/3", "1/3", 0.5], ["O", "6l", 0.381, 0.0072, 0.2985]], "relaxed_in": "r²SCAN", "starting_structure": "a calculated one from the Alexandria database"}, "values": {"has_imaginary_modes": false, "highest_frequency_cm-1": 666, "optical_frequencies_at_gamma_cm-1": [121, 122, 122, 186, 191, 191, 238, 241, 241, 277, 277, 327, 450, 450, 512, 519, 519, 562, 562, 565, 585, 585, 609, 666], "frequencies_at_zone_boundary_cm-1": {"L": [37, 71, 104, 108, 120, 131, 156, 188, 204, 230, 247, 255, 262, 271, 308, 479, 484, 492, 522, 525, 548, 551, 556, 579, 596, 602, 609], "M": [52, 77, 95, 109, 115, 128, 162, 192, 206, 231, 242, 249, 264, 271, 317, 484, 484, 494, 497, 527, 548, 548, 569, 576, 582, 605, 640], "A": [56, 56, 82, 105, 105, 139, 188, 192, 192, 245, 249, 249, 277, 277, 313, 475, 475, 515, 515, 525, 561, 561, 573, 576, 576, 617, 641]}, "dispersion_cm-1": {"(ζ, 0, 0)": {"ζ = 0": [0, 0, 0, 121, 122, 122, 186, 191, 191, 238, 241, 241, 277, 277, 327, 450, 450, 512, 519, 519, 562, 562, 565, 585, 585, 609, 666], "ζ = 1/4*": [28, 54, 99, 111, 120, 124, 156, 196, 198, 238, 245, 248, 270, 276, 318, 470, 471, 505, 507, 520, 553, 556, 570, 576, 584, 608, 649], "ζ = 1/2": [52, 77, 95, 109, 115, 128, 162, 192, 206, 231, 242, 249, 264, 271, 317, 484, 484, 494, 497, 527, 548, 548, 569, 576, 582, 605, 640]}, "(ζ, ζ, 0)": {"ζ = 0": [0, 0, 0, 121, 122, 122, 186, 191, 191, 238, 241, 241, 277, 277, 327, 450, 450, 512, 519, 519, 562, 562, 565, 585, 585, 609, 666], "ζ = 1/3*": [73, 88, 97, 106, 107, 131, 173, 185, 197, 231, 248, 258, 262, 265, 319, 478, 493, 498, 503, 524, 527, 547, 552, 575, 612, 616, 618], "ζ = 1/2": [52, 77, 95, 109, 115, 128, 162, 192, 206, 231, 242, 249, 264, 271, 317, 484, 484, 494, 497, 527, 548, 548, 569, 576, 582, 605, 640]}, "(0, 0, ζ)": {"ζ = 0": [0, 0, 0, 121, 122, 122, 186, 191, 191, 238, 241, 241, 277, 277, 327, 450, 450, 512, 519, 519, 562, 562, 565, 585, 585, 609, 666], "ζ = 1/4*": [36, 38, 57, 114, 116, 132, 184, 188, 203, 239, 241, 246, 274, 280, 321, 461, 464, 516, 518, 520, 561, 562, 571, 580, 581, 610, 653], "ζ = 1/2": [56, 56, 82, 105, 105, 139, 188, 192, 192, 245, 249, 249, 277, 277, 313, 475, 475, 515, 515, 525, 561, 561, 573, 576, 576, 617, 641]}}, "density_of_states": {"bin_width_cm-1": 40, "percent_of_modes": [1, 6, 10, 7, 6, 5, 16, 3, 0, 0, 0, 3, 12, 11, 11, 7, 1]}, "mean_frequency_cm-1": 343, "mean_frequency_by_element_cm-1": {"Sr": 118, "Pt": 182, "Ru": 243, "O": 424}, "debye_temperature_of_the_mean_frequency_K": 659, "widest_gap_cm-1": 123, "branch_groups": [{"branches": 9, "range_cm-1": [0, 206], "kinetic_energy_percent": {"Sr": 32, "O": 30, "Pt": 24, "Ru": 14}}, {"branches": 5, "range_cm-1": [217, 280], "kinetic_energy_percent": {"O": 63, "Ru": 25}}, {"branches": 1, "range_cm-1": [306, 327], "kinetic_energy_percent": {"O": 87}}, {"branches": 12, "range_cm-1": [450, 666], "kinetic_energy_percent": {"O": 94}}], "zero_point_energy_meV_per_atom": 63.8, "vibrational_free_energy_meV_per_atom": {"50 K": 64, "100 K": 62, "200 K": 51, "298 K": 33, "600 K": -59, "1000 K": -236}, "vibrational_entropy_J_per_K_mol_atoms": {"50 K": 1.9, "100 K": 6.0, "200 K": 14.2, "298 K": 21.1, "600 K": 36.2, "1000 K": 48.4}, "isochoric_heat_capacity_J_per_K_mol_atoms": {"50 K": 3.7, "100 K": 8.5, "200 K": 15.4, "298 K": 19.3, "600 K": 23.2, "1000 K": 24.3}, "isochoric_specific_heat_at_298_K_J_per_g_K": 0.362, "mean_on_site_force_constant_N_per_m": {"Sr": 80, "Pt": 620, "Ru": 486, "O": 196}, "rms_displacement_along_one_axis_at_298_K_Å": {"Sr": 0.093, "Pt": 0.071, "Ru": 0.074, "O": 0.099}, "rms_displacement_along_one_axis_at_0_K_Å": {"Sr": 0.043, "Pt": 0.028, "Ru": 0.033, "O": 0.058}, "rms_displacement_by_axis_at_298_K_Å": {"Sr": {"c": 0.082, "perpendicular to c": 0.098}, "Pt": {"c": 0.081, "perpendicular to c": 0.066}, "Ru": {"c": 0.085, "perpendicular to c": 0.069}, "O": {"c": 0.105, "perpendicular to c": 0.095}}}, "ground_state": {"method": "r²SCAN", "program": "dft", "energy_above_hull_meV_per_atom": 34, "magnetic_order": "ferromagnetic"}, "notes_on_the_results": {"notes": ["For the interpolation, each force constant is shared among its pair's periodic images, with weights that fall as the seventh power of their distance, and the shares are then adjusted to meet Born and Huang's conditions of rotational invariance and zero stress. That leaves the modes at the superlattice's own wavevectors as they were calculated.", "The zone's boundary is listed only where a wave doubles the cell. The softest mode there has 33% of its kinetic energy on Pt, 29% on Sr, 20% on Ru and 18% on O, and moves the atoms mostly perpendicular to c.", "It's calculated as a metal, without LO–TO splitting, so if the real crystal has a gap, the top of each band of modes may be too low.", "The forces are those of its calculated ferromagnetic order at 0 K.", "The dispersion's lines are in the reciprocal axes of the conventional cell, and run from Γ up to the wave that doubles the primitive cell. A point with * is interpolated, which is least sure for the lowest branches, and can make a real mode imaginary, or an imaginary one real.", "The remaining notes are on the crystal's structure and ground state.", "The Ru ions lie on a symmetry axis and, by a rough count from the net moment, may have their d level partly filled. Uniform strains that split it led to no clearly lower state, but no run started from a Jahn–Teller distortion that alternates from ion to ion. So r²SCAN could have missed a gap that needs such a distortion, or an order of the orbitals or charges."]}, "run_times": {"this_property": ["r²SCAN single point (9 atoms, 648 k-points, spin-polarised): 46 s on 4 vCPUs (AMD EPYC).", "r²SCAN single point, 46 runs (spin-polarised): from 22 s (9 atoms, 648 k-points) to 83 s (18 atoms, 324 k-points) on 16 vCPUs (AMD EPYC), summing to 42 min.", "phonopy, phonon spectrum and thermal properties from given force constants (9 atoms): 2 s on 4 vCPUs (AMD EPYC).", "phonopy, phonon spectrum and thermal properties from given force constants (9 atoms): 2 s on 1 vCPU (Intel Xeon).", "phonopy, phonon density of states from given force constants (9 atoms): 1 s on 1 vCPU (Intel Xeon).", "phonopy, phonon dispersion from given force constants (9 atoms): 1 s on 1 vCPU (Intel Xeon).", "Together these used 11 vCPU-hours."]}}